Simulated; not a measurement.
{"material": "amorphous Si₉₁La₉ oxide", "family": "silicate glasses and oxynitrides", "design": {"base": "Si", "second": "La", "second_percent": 9, "third": null, "third_percent": 0, "fourth": null, "fourth_percent": 0, "nitrogen": 0}, "nominal_atomic_percent": {"La": 3.05, "O": 66.16, "Si": 30.8}, "method": "One cell of this glass, which learned potentials quenched from the melt and DFT then relaxed. One cell's values scatter about the glass's. Springs kept the hot anions from pairing. So fast a quench leaves more disorder than a real glass has, and the composition may really crystallise or unmix. VASP then calculated the cells in r²SCAN+rVV10 at one k-point, without spin. A cell counts as relaxed if no force is over 0.15 eV/Å. A learned potential proposes how the ions follow a strain or a field, and directions in which it slides are pinned. That can leave one cell's modulus a fifth too high. The moduli are Voigt's averages, an upper bound. Neighbours are counted within 1.32 times the cation's usual distance to its three nearest anions, and their means are over the cations. The mean bond length averages each kind of bond's median. The formation energy is from the elements' crystals and molecules, whose runs had their own cutoff and k-meshes, with no correction. The electrons' responses are plain r²SCAN's. The spectrum is of independent electrons on a finer mesh, with the empty bands raised by HSE06's shift. Tauc's line is fitted where α is 30,000 to 200,000 per cm, and no gap is given where it ends well below the cells' lowest transitions. The index is at 633 nm, from ε∞ in a finite field, with that spectrum's dispersion.", "check_against_measurements": {"summary": "Against measurements on dense films and bulk glasses of oxides and oxynitrides, this method's mean error, and its root-mean-square error in a change, were: density 1% low and 5% (45 cases); Young's modulus 18% low and 21% (29 cases); index 1% high and 3% (34 cases); dielectric constant κ 3% low and 37% (76 cases); Tauc gap 13% low and 23% (31 cases, and 1 with no value). Over amorphous materials of all sorts, they were 1% high and 2% for 50 bond lengths, and 1% high and 13% for 53 coordination numbers. No formation energy or thermal conductivity was compared.", "properties": {"density": {"bar": "met", "least_change_taken_as_resolved": "12%"}, "Young's modulus": {"bar": "missed, with an error in a change of 21% (23% among films), against a bar of 11% and 64% for predicting no change", "least_change_taken_as_resolved": "26%"}, "refractive index": {"bar": "missed, with an error in a change of 4.1% among films, against a bar of 3.5% and 19% for predicting no change", "least_change_taken_as_resolved": "7%"}, "dielectric constant κ": {"bar": "missed, with an error in a change of 37% (45% among films), against a bar of 15% and 90% for predicting no change", "least_change_taken_as_resolved": "57%"}, "Tauc gap": {"bar": "missed, with an error in a change of 23%, against a bar of 9% and 39% for predicting no change", "least_change_taken_as_resolved": "26%"}, "mean bond length": {"bar": "missed, with an error in a change of 2.7% among films, against a bar of 2% and 22% for predicting no change", "least_change_taken_as_resolved": "4%"}, "mean coordination number": {"bar": "missed, with an error in a change of 13% (15% among films), against a bar of 10% and 69% for predicting no change", "least_change_taken_as_resolved": "17%"}}}, "atoms_in_the_cell": {"La": 2, "O": 65, "Si": 31}, "density_g_per_cm3": 2.581, "youngs_modulus_gpa": 71.102, "mean_coordination": 4.091, "mean_bond_length_angstrom": 1.682, "formation_energy_ev_per_atom": -2.995, "bulk_modulus_gpa": 35.662, "shear_modulus_gpa": 30.445, "failures": [], "structure_from_the_learned_potential": {"cubic_cell_side_angstrom": 11.228, "positions_angstrom": {"La": [[9.654, 4.942, 4.321], [1.032, 7.735, 4.71]], "O": [[4.61, 6.268, 1.573], [3.089, 8.888, 8.598], [1.762, 3.078, 5.025], [2.223, 10.318, 6.388], [5.059, 10.149, 10.154], [3.306, 3.987, 0.748], [6.028, 0.959, 0.243], [1.947, 3.815, 7.499], [8.259, 10.992, 1.083], [7.923, 4.961, 6.962], [3.971, 6.496, 7.619], [5.509, 2.198, 5.008], [2.832, 2.653, 9.701], [10.68, 7.122, 3.136], [1.455, 2.159, 0.769], [11.097, 10.748, 7.772], [5.693, 10.153, 1.727], [2.168, 6.349, 0.749], [10.387, 8.753, 5.433], [6.548, 2.868, 7.382], [4.1, 2.109, 7.333], [4.048, 6.488, 4.153], [5.63, 10.188, 4.663], [5.755, 8.11, 3.138], [7.787, 9.538, 5.924], [3.489, 8.057, 5.824], [3.584, 9.833, 3.124], [1.665, 0.257, 2.605], [5.525, 9.429, 7.432], [7.837, 3.671, 9.499], [9.29, 4.708, 0.121], [7.562, 7.409, 7.743], [3.467, 4.96, 5.817], [5.437, 7.658, 9.464], [8.737, 6.99, 1.452], [8.225, 2.287, 0.532], [8.618, 8.764, 3.481], [4.154, 1.182, 3.038], [6.834, 1.274, 2.745], [6.535, 5.75, 3.176], [10.16, 9.211, 1.381], [10.901, 6.662, 0.006], [7.364, 9.331, 9.392], [8.245, 3.907, 2.972], [10.352, 3.141, 5.354], [0.471, 0.812, 5.497], [8.419, 6.972, 5.371], [8.525, 6.941, 10.087], [9.726, 8.682, 8.511], [1.544, 6.641, 9.446], [1.046, 4.374, 10.658], [0.14, 2.239, 3.164], [6.253, 0.46, 6.714], [5.516, 3.452, 2.736], [0.883, 5.548, 5.481], [5.868, 6.443, 5.936], [9.951, 10.617, 10.293], [5.952, 5.169, 8.627], [1.334, 8.066, 7.245], [10.703, 0.57, 1.246], [1.732, 1.227, 7.842], [0.749, 9.152, 9.699], [6.814, 4.463, 0.741], [3.55, 11.187, 0.789], [4.017, 5.704, 10.233]], "Si": [[10.669, 9.874, 9.058], [8.313, 8.089, 8.977], [1.064, 5.979, 10.847], [1.968, 4.409, 5.957], [2.693, 2.497, 8.083], [3.227, 0.028, 2.387], [5.766, 9.18, 9.066], [7.346, 1.091, 1.196], [5.089, 10.873, 0.366], [2.173, 3.253, 11.058], [4.813, 6.262, 8.952], [6.306, 10.179, 6.159], [5.541, 1.91, 6.596], [9.331, 6.316, 0.106], [9.576, 8.048, 2.372], [1.637, 8.108, 8.869], [4.203, 6.434, 5.897], [7.083, 4.145, 8.152], [0.349, 2.29, 4.8], [6.825, 4.363, 2.394], [8.005, 3.75, 11.112], [1.048, 0.17, 6.862], [8.842, 8.601, 5.092], [5.184, 6.619, 3.048], [7.361, 6.434, 6.505], [9.775, 10.628, 0.684], [5.212, 9.589, 3.194], [2.785, 8.917, 6.989], [5.507, 1.996, 3.407], [3.605, 5.578, 0.556], [0.677, 1.354, 1.926]]}}, "structure_relaxed_by_dft": {"cubic_cell_side_angstrom": 11.208, "positions_angstrom": {"La": [[9.604, 4.897, 4.347], [1.03, 7.713, 4.698]], "O": [[4.624, 6.254, 1.562], [3.094, 8.876, 8.58], [1.782, 3.049, 5.037], [2.236, 10.305, 6.37], [5.032, 10.131, 10.127], [3.301, 3.973, 0.763], [5.99, 0.963, 0.243], [1.955, 3.832, 7.502], [8.219, 10.951, 1.071], [7.935, 4.974, 6.937], [3.958, 6.478, 7.599], [5.495, 2.201, 4.997], [2.824, 2.636, 9.698], [10.629, 7.101, 3.145], [1.436, 2.152, 0.776], [11.093, 10.736, 7.766], [5.662, 10.124, 1.715], [2.179, 6.344, 0.746], [10.378, 8.773, 5.412], [6.582, 2.871, 7.331], [4.115, 2.14, 7.34], [4.026, 6.469, 4.134], [5.61, 10.18, 4.656], [5.748, 8.091, 3.152], [7.776, 9.534, 5.912], [3.503, 8.044, 5.807], [3.562, 9.803, 3.119], [1.643, 0.262, 2.614], [5.511, 9.402, 7.414], [7.839, 3.67, 9.472], [9.284, 4.691, 0.127], [7.54, 7.412, 7.725], [3.5, 4.924, 5.801], [5.421, 7.636, 9.45], [8.695, 6.981, 1.44], [8.197, 2.272, 0.524], [8.588, 8.771, 3.464], [4.131, 1.178, 3.036], [6.808, 1.261, 2.742], [6.533, 5.731, 3.185], [10.142, 9.185, 1.373], [10.881, 6.656, 0.014], [7.346, 9.314, 9.386], [8.227, 3.872, 2.957], [10.353, 3.134, 5.39], [0.468, 0.794, 5.474], [8.413, 6.984, 5.354], [8.504, 6.912, 10.058], [9.716, 8.667, 8.501], [1.547, 6.627, 9.426], [1.042, 4.368, 10.653], [0.138, 2.265, 3.172], [6.226, 0.459, 6.714], [5.496, 3.447, 2.717], [0.913, 5.531, 5.461], [5.866, 6.443, 5.908], [9.941, 10.613, 10.28], [5.952, 5.157, 8.59], [1.34, 8.052, 7.221], [10.644, 0.579, 1.282], [1.745, 1.24, 7.804], [0.755, 9.134, 9.689], [6.802, 4.462, 0.73], [3.516, 11.164, 0.786], [4.015, 5.667, 10.209]], "Si": [[10.658, 9.862, 9.049], [8.3, 8.077, 8.962], [1.066, 5.974, 10.83], [1.994, 4.393, 5.949], [2.698, 2.506, 8.079], [3.202, 0.022, 2.388], [5.748, 9.157, 9.05], [7.317, 1.077, 1.192], [5.054, 10.851, 0.36], [2.164, 3.242, 11.052], [4.804, 6.238, 8.93], [6.29, 10.165, 6.148], [5.539, 1.919, 6.584], [9.311, 6.302, 0.103], [9.537, 8.032, 2.363], [1.641, 8.094, 8.849], [4.202, 6.419, 5.878], [7.096, 4.145, 8.121], [0.36, 2.282, 4.805], [6.811, 4.352, 2.383], [7.996, 3.738, 11.087], [1.054, 0.17, 6.843], [8.833, 8.608, 5.072], [5.181, 6.601, 3.044], [7.354, 6.444, 6.484], [9.744, 10.609, 0.689], [5.195, 9.567, 3.192], [2.794, 8.904, 6.969], [5.484, 1.993, 3.398], [3.612, 5.558, 0.556], [0.654, 1.36, 1.937]]}}, "run_times": ["melt and quench on the learned potential PET-MAD-S 1.6 (with VASP's single points, to correct its pressure), 5 runs (98 to 103 atoms): 4,999 to 7,957 s each on 4 vCPUs (AMD EPYC, Intel Xeon).", "r²SCAN+rVV10 relaxation in VASP, 6 runs (98 to 103 atoms): 268 to 1,241 s each on 16 vCPUs (AMD EPYC, Intel Xeon).", "r²SCAN response to a field in VASP, 4 runs (98 to 103 atoms): 1,172 to 2,334 s each on 16 vCPUs (AMD EPYC, Intel Xeon).", "r²SCAN+rVV10 force constants in VASP, 4 runs (98 to 103 atoms): 522 to 762 s each on 16 vCPUs (AMD EPYC, Intel Xeon).", "r²SCAN+rVV10 elastic constants in VASP, 6 runs (98 to 103 atoms): 852 to 1,592 s each on 16 vCPUs (AMD EPYC, Intel Xeon).", "HSE06 levels in VASP, 4 runs (98 to 103 atoms): 157 to 249 s each on 16 vCPUs (AMD EPYC, Intel Xeon).", "r²SCAN optical spectrum in VASP, 4 runs (98 to 103 atoms): 382 to 855 s each on 16 vCPUs (AMD EPYC, Intel Xeon).", "melt and quench on the learned potential PET-MAD-S 1.6 (98 atoms): 2,945 s on 4 vCPUs (Intel Xeon)."]}